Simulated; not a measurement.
{"formula": "AsTeSe", "space_group": "C2/m", "property": "surface energy and band edges", "of": {"face": "(1 1 -2)", "termination": "AsTeSe, with AsTeSe at 0.26 Å beneath it as cut"}, "method": {"name": "r²SCAN+rVV10 on a slab, with HSE06 for the band edges that are marked so", "program": "dft", "known_error": "In our tests on ten faces, ionisation energies were on average 0.4 eV off in HSE06 and 0.8 in r²SCAN, and up to 1.1 and 1.7 too low (MgO), and seven faces' affinities 0.3 and 0.4 eV off on average, and up to 0.9 and 1.2; the surface energy is untested."}, "notes": ["Layers, chains or molecules can stay where the learned potential left them, with forces under the limit, so the outer atoms' moves are unsure.", "The cut breaks 3.3 As–Se (2.81 Å) and 3.3 As–Te (2.87 Å) bonds per nm², for the two new faces together.", "The slab is bare and stoichiometric. A learned potential (PET-OMat) chose its cut and starting positions, from which r²SCAN+rVV10 relaxed it, with its middle held. A reconstruction may have been missed.", "The remaining notes are on the crystal's structure and ground state.", "The ground state's two gaps alone don't show whether spin–orbit coupling has inverted the bands.", "With spin–orbit coupling a gap in r²SCAN+rVV10 is usually too narrow, unless the bands are inverted, so it needn't be nearer the real one than the gap without."], "caution": "Some of these results are doubtful; see the notes after them.", "structure": {"cell": {"a": 11.079, "b": 3.993, "c": 7.98, "beta": 106.28}, "sites": [["As", "4i", 0.1272, 0, 0.3415], ["Te", "4i", 0.373, 0, 0.9167], ["Se", "4i", 0.3496, 0, 0.4028]], "relaxed_in": "r²SCAN+rVV10", "starting_structure": "a calculated one from the Alexandria database", "slab": {"atoms": 42, "thickness_A": 19.7, "surface_cell": {"a": 5.89, "b": 10.27, "gamma": 84.0}}}, "values": {"surface_energy_J_per_m2": 0.27, "ionisation_energy_eV": 4.86, "electron_affinity_eV": 4.53, "ionisation_energy_hse06_eV": 4.99, "electron_affinity_hse06_eV": 4.34, "gap_at_face_eV": 0.33, "tensile_surface_stress_averaged_over_directions_N_per_m": -0.2, "outer_atoms_move_out_from_slab_middle_A": {"Se": -0.04, "As": -0.23, "Te": 0.01}}, "ground_state": {"method": "r²SCAN+rVV10", "program": "dft", "energy_above_hull_meV_per_atom": 38, "magnetic_order": "none"}, "notes_on_the_results": {"notes": ["The values leave out spin–orbit coupling, which takes the crystal's gap from 0.33 to 0.15 eV, and can move both band edges. If it inverts the bands, the real face may have states that cross the gap.", "The remaining notes are on the crystal's structure and ground state.", "In r²SCAN+rVV10, a gap as narrow as this crystal's is often half the real one, or less."]}, "run_times": {"this_property": ["The learned potential PET-OMat, first guess at the structure, which DFT may not use (6 atoms): 7 s on 4 vCPUs (Intel Xeon).", "The learned potential PET-OMat, screening and relaxations of candidate slabs, 3 runs (at most 128 atoms): from 37 s (1 face) to 2.7 min (14 faces) on 16 vCPUs (Intel Xeon), summing to 4.0 min.", "r²SCAN+rVV10 relaxation in a fixed cell, 6 runs (cell with vacuum): from 22 s (24 atoms, 18 k-points, 4 steps) to 90 s (54 atoms, 6 k-points, 9 steps) on 16 vCPUs (AMD EPYC), summing to 5.5 min.", "r²SCAN+rVV10 single point, 8 runs (cell with vacuum): from 14 s (30 atoms, 6 k-points) to 53 s (54 atoms, 12 k-points) on 16 vCPUs (AMD EPYC), summing to 3.7 min.", "r²SCAN+rVV10 single point, 4 runs: from 16 s (18 atoms, 10 k-points, cell with vacuum) to 19 s (6 atoms, 216 k-points) on 4 vCPUs (AMD EPYC), summing to 70 s.", "r²SCAN+rVV10 single point with band energies, 3 runs (cell with vacuum): from 53 s (24 atoms, 32 k-points, bands at 35 k-points) to 97 s (54 atoms, 12 k-points, bands at 17 k-points) on 16 vCPUs (AMD EPYC), summing to 3.6 min.", "r²SCAN+rVV10 single point with band energies, 2 runs (6 atoms, bands at 1 k-point): 10 s (108 k-points) and 11 s (128 k-points) on 4 vCPUs (AMD EPYC).", "HSE06 single point with band energies, 2 runs (6 atoms, 108 k-points): 33 s (bands at 1 k-point) and 39 s (bands at 3 k-points) on 16 vCPUs.", "HSE06 single point, 3 runs (cell with vacuum): from 5.3 min (18 atoms, 10 k-points) to 51 min (36 atoms, 4 k-points) on 16 vCPUs (AMD EPYC), summing to 87 min.", "Together these used 28 vCPU-hours.", "These runs were for 3 cuts of its faces together."]}}